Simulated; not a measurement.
{"formula": "Tl2MnF4", "space_group": "I4/mmm", "property": "band gap", "method": {"name": "HSE06, without phonons or spin–orbit coupling, but for the values that name the coupling", "program": "dft", "known_error": "In our tests on 44 magnetic insulators of 3d metals, HSE06 missed the measured gap, mostly an edge of absorption, by 0.7 eV on average, and was usually too wide."}, "notes": ["Whether the gap is direct is judged in the zone of the magnetic cell, which is twice as large as the crystal's primitive cell and folds its bands.", "Excitations within a partly filled d shell can absorb light far below this gap.", "That is with the moments along c, and is only an estimate, since a magnet's band edges may be other states in the two methods.", "The remaining notes are on the crystal's structure and ground state.", "r²SCAN+U can choose the wrong magnetic order, or give one to a crystal that really has none."], "values": {"band_gap_eV": 3.5, "gap_type": "indirect, but nearly direct", "least_direct_gap_eV": 3.53, "band_gap_with_spin_orbit_eV": 3.32, "sizes_of_the_largest_moments_within_atomic_spheres_μB": {"Mn": 4.25}}, "structure": {"cell": {"a": 4.211, "c": 13.863}, "sites": [["Tl", "4e", 0, 0, 0.35], ["Mn", "2a", 0, 0, 0], ["F", "4c", 0, 0.5, 0], ["F", "4e", 0, 0, 0.1521]], "relaxed_in": "r²SCAN+U (U = 1.7 eV on Mn)", "starting_structure": "a guess, made by putting other elements into another crystal's structure, and relaxing or resizing it with learned potentials"}, "ground_state": {"method": "r²SCAN+U", "program": "dft", "energy_above_hull_meV_per_atom": 18, "band_gap_eV": 2.56, "band_gap_with_spin_orbit_eV": 2.38, "magnetic_order": "antiferromagnetic"}, "notes_on_the_results": {"notes": ["The gap with spin–orbit coupling is HSE06's, less the 0.18 eV that the coupling takes from the gap in r²SCAN+U on this structure."]}, "run_times": {"this_property": ["HSE06 single point with band energies (14 atoms, 36 k-points, bands at 6 k-points, spin-polarised): 27 s on 16 vCPUs (AMD EPYC)."]}}